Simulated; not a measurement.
{"formula": "In3AlSb4", "space_group": "P-43m", "property": "spin–orbit splittings at the band edges", "method": {"name": "r²SCAN with spin–orbit coupling", "program": "dft", "known_error": "In our tests on 11 semiconductors with no atom heavier than tellurium, r²SCAN's split-off energies were typically 5% under the measured ones (in Carrier and Wei, arXiv:cond-mat/0403409), while its gaps are usually too narrow, and its spin splittings have had only one test against measurement (Sakano et al., arXiv:1205.3005)."}, "notes": ["The bands, and so the gap, were made self-consistent with spin–orbit coupling, with no atom moved.", "The remaining notes are on the crystal's structure and ground state.", "Without spin–orbit coupling, a narrow gap in r²SCAN+rVV10 of a compound of Sb, Te, Hg or Tl can be too wide as well as too narrow.", "With spin–orbit coupling a gap in r²SCAN+rVV10 is usually too narrow, so it needn't be nearer the real one than the gap without."], "values": {"r²SCAN_gap_without_the_coupling_eV": 0.61, "r²SCAN_gap_with_the_coupling_eV": 0.39, "valence_top_at": "Γ", "conduction_bottom_at": "Γ", "valence_split_off_energy_eV": 0.7, "valence_spin_splitting_meV": 0, "conduction_spin_splitting_meV": 0, "conduction_spin_splitting_coefficient_α_eV_Å": "under 0.05"}, "structure": {"cell": {"a": 6.427}, "sites": [["In", "3c", 0, 0.5, 0.5], ["Al", "1a", 0, 0, 0], ["Sb", "4e", 0.2415, 0.2415, 0.2415]], "relaxed_in": "r²SCAN+rVV10", "starting_structure": "an ordered model of a disordered alloy, made by putting other elements into a structure from the Materials Project or the Crystallography Open Database and relaxing it with the learned potential PET-OMat"}, "ground_state": {"method": "r²SCAN+rVV10", "program": "dft", "energy_above_hull_meV_per_atom": 6, "magnetic_order": "none"}, "notes_on_the_results": {"notes": ["Without the coupling, the valence edge at Γ is a threefold level. With it, the edge there is fourfold, counting spins, and a twofold level lies 702 meV lower, which is the split-off energy.", "Without the coupling, the conduction edge isn't a threefold level that lies clear of the other bands, so it gets no split-off energy.", "Spins at the valence edge: the band's two branches lie within 1 meV of each other. At Γ the level is fourfold, or nearly, so no one linear coefficient describes it.", "Spins at the conduction edge: the band's two branches lie within 1 meV of each other. Near Γ they have no splitting that is linear in k, or one with a coefficient under 0.05 eV Å.", "The remaining notes are on the crystal's structure and ground state.", "Another structure of this formula, one built by analogy with a form of In₃GaSb₄, in space group I-42m, lies 5 meV per atom below the crystal."]}, "run_times": {"this_property": ["r²SCAN single point, 2 runs (8 atoms): 11 s (32 k-points) and 18 s (128 k-points) on 4 vCPUs (Intel Xeon).", "r²SCAN single point with band energies, 2 runs (8 atoms, 5×5×5 k-mesh): 15 s (bands at 14 k-points) and 20 s (bands at 36 k-points) on 4 vCPUs (Intel Xeon).", "r²SCAN+SOC single point with band energies (8 atoms, 54 k-points, with a search for the band edges over many further k-points): 21 s on 16 vCPUs (AMD EPYC).", "Together these used 9.9 vCPU-minutes."]}}